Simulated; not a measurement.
{"formula": "Cs2NaAu3(CN)6", "space_group": "P6_3/mmc", "property": "Bader charges", "method": {"name": "r²SCAN, with Bader's analysis of the density", "program": "our DFT code", "known_error": "In our tests on over 100 crystals, our DFT code's and VASP's mean charges of an element differed by 0.01 e in the median, and by about 0.3 e at most, in perchlorates, where our DFT code's match a calculation with all the electrons."}, "notes": ["A Bader charge is not an oxidation state: in a salt it's usually smaller, and in an alloy it also counts how the atoms share the space.", "Our own script averages the atoms' charges, and gives any maximum of the density on a bond between two like atoms of a non-metal or metalloid to those atoms.", "The values leave out spin–orbit coupling.", "The remaining notes are on the crystal's structure and ground state.", "The gap in r²SCAN is typically 20 to 30% too narrow, by our tests.", "With spin–orbit coupling a gap in r²SCAN is usually too narrow, so it needn't be nearer the real one than the gap without."], "caution": "The crystal's structure or ground state is in some doubt; see the notes after the results.", "values": {"mean_charges_e": {"Cs": 0.91, "Na": 0.89, "Au": 0.29, "C": 0.87, "N": -1.47}, "mean_basin_volumes_Å3": {"Cs": 38.3, "Na": 8.4, "Au": 29.7, "C": 12.0, "N": 20.9}}, "structure": {"cell": {"a": 6.981, "c": 18.354}, "sites": [["Cs", "4f", "1/3", "2/3", 0.0594], ["Na", "2a", 0, 0, 0], ["Au", "6h", 0.8288, 0.6576, 0.25], ["C", "12k", 0.1685, 0.337, 0.6424], ["N", "12k", 0.1644, 0.3288, 0.5792]], "relaxed_in": "r²SCAN", "starting_structure": "a calculated one from the Materials Project"}, "ground_state": {"method": "r²SCAN", "program": "our DFT code", "energy_above_hull_meV_per_atom": 104, "magnetic_order": "none"}, "notes_on_the_results": {"notes": ["The basins leave out 4% of the cell, where the density is under 0.001 electrons per bohr³.", "The remaining notes are on the crystal's structure and ground state.", "The ground state's band edges weren't searched for again with spin–orbit coupling, so its gap with that may be too wide."]}, "run_times": {"this_property": ["Our DFT code, r²SCAN single point with Bader charges (36 atoms, 54 k-points): 19 s on 16 vCPUs (AMD EPYC)."]}}